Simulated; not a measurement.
{"formula": "CaTaO2N", "space_group": "Pmc2_1", "property": "relaxed structure and ground state", "method": {"name": "PBE", "program": "dft", "in_general": "The crystal is relaxed with density functional theory in a plane-wave PAW code, using PBE, a GGA functional, with spin. DFT starts from a learned potential's guess (PET-MAD or PET-OMat) where that lies near the starting structure, and from the starting structure too where the guess goes far. A few collinear magnetic orders are tried wherever a moment survives, and the relaxation keeps the starting symmetry unless such an order lowers it. All this is at 0 K, for perfectly ordered crystals, without zero-point energy, spin–orbit coupling, a Hubbard U or long-range dispersion forces.", "caveats": ["The real crystal has O and N mixed. This is an ordered model of it."]}, "values": {"volume_Å3_per_atom": 12.54, "density_g_per_cm3": 7.07, "formation_energy_eV_per_atom": -2.393, "band_gap_eV": 1.76, "least_direct_gap_eV": 1.82, "magnetic_order": "none"}, "structure": {"cell": {"a": 7.84, "b": 5.599, "c": 5.716}, "sites": [["Ca", "2a", 0, 0.2348, 0], ["Ca", "2b", 0.5, 0.2575, 0.0819], ["Ta", "4c", 0.2543, 0.2648, 0.5474], ["O", "2a", 0, 0.3312, 0.5466], ["O", "2b", 0.5, 0.1529, 0.5019], ["O", "4c", 0.2026, 0.0369, 0.2328], ["N", "4c", 0.2958, 0.4654, 0.8139]], "relaxed_in": "PBE", "starting_structure": "a calculated one from the Materials Project", "before_relaxation": {"space_group": "Pmc2_1", "cell": {"a": 7.858, "b": 5.597, "c": 5.715}, "sites": [["Ca", "2a", 0, 0.2321, 0], ["Ca", "2b", 0.5, 0.2577, 0.0868], ["Ta", "4c", 0.2541, 0.2654, 0.5494], ["O", "2a", 0, 0.332, 0.5555], ["O", "2b", 0.5, 0.1533, 0.5084], ["O", "4c", 0.202, 0.0376, 0.2414], ["N", "4c", 0.296, 0.4643, 0.8212]]}}, "notes_on_the_results": {"notes": ["Relaxed CaTaO₂N: space group Pmc2_1, 20 atoms in the primitive cell, 12.54 Å³ per atom, 7.07 g/cm³", "Neighbours: Ca1 has 8 O (6 at 2.35 to 2.68 and 2 at 3.17 to 3.18 Å) and 2 N at 2.86 Å [2 more N at 3.38 Å]. Ca2 has 4 O (1 at 2.34, 1 at 2.47 and 2 at 2.78 Å) and 4 N (2 at 2.50 and 2 at 2.59 Å). Ta has 2 N at 1.92 and 2.04 Å and 4 O (2 at 2.03, 1 at 2.04 and 1 at 2.24 Å) [TaN₂O₄ octahedron, uneven bonds, angles 84 to 97°]. O1 has 2 Ta at 2.03 Å (159° apart) and 4 Ca (2 at 2.44 to 2.65 and 2 at 3.17 to 3.18 Å). O2 has 2 Ta at 2.04 Å (141° apart) and 2 Ca at 2.34 and 2.47 Å. O3 has 2 Ta at 2.03 and 2.24 Å and 3 Ca (1 at 2.35, 1 at 2.68 and 1 at 2.78 Å). N has 2 Ta at 1.92 and 2.04 Å (158° apart) and 3 Ca (1 at 2.50, 1 at 2.59 and 1 at 2.86 Å). The shortest Ca–Ta distance is 3.27 Å, Ta–Ta 3.85 Å and Ca–Ca 3.88 Å.", "Formation energy: −2.393 eV per atom, from fcc Ca (space group Fm-3m), bcc Ta (space group Im-3m), O₂ molecules and N₂ molecules.", "Magnetism: no moments survive from a start with parallel spins.", "Band gap (PBE): 1.76 eV, indirect, from the zone-boundary point k = (0.5, 0, 0) to Γ. The least direct gap is 1.82 eV, at Γ. Here k is in the reciprocal axes of the conventional cell."]}, "run_times": {"this_calculation": ["The learned potential PET-MAD, first guess at the structure, which DFT may not use (20 atoms): 10 s on 4 vCPUs (AMD EPYC).", "PBE single point, 2 runs (20 atoms): 15 s (36 k-points, spin-polarised) and 19 s (150 k-points) on 4 vCPUs (AMD EPYC).", "PBE relaxation (20 atoms, 36 k-points, 7 steps): 15 s on 4 vCPUs (AMD EPYC).", "PBE single point with band energies, 2 runs (20 atoms, 36 k-points): 16 s (bands at 28 k-points) and 25 s (bands at 73 k-points) on 4 vCPUs (AMD EPYC).", "Together these used 6.7 vCPU-minutes."]}}